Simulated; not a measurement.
{"formula": "YAsO3", "space_group": "R3m", "property": "electronic permittivity and Born charges", "method": {"name": "HSE06 perturbation theory, with the ions held, on the structure from r²SCAN", "program": "dft", "known_error": "In our tests of HSE06 on 19 crystals without moments, the electronic permittivity was typically 2% from the measured one, and at worst 35% too low."}, "notes": ["The indices and the reflectance, at normal incidence, hold well below the gap and above the vibrations, and the polarisability is by Clausius and Mossotti's relation. A single permittivity is a mean over directions, and the single index and the reflectance follow from the mean electronic permittivity. The principal indices are listed lowest first, and the birefringence is their spread.", "Tensors have x along a and y in the plane of a and b, and a Born tensor is that of the atom at its site's listed position, with a row for each direction of the field.", "The structure's stability wasn't tested in HSE06.", "The remaining notes are on the crystal's structure and ground state.", "The gap in r²SCAN is typically 20 to 30% too narrow, by our tests."], "structure": {"cell": {"a": 6.092, "c": 8.114}, "sites": [["Y", "3a", 0, 0, 0], ["As", "3a", 0, 0, 0.3554], ["O", "9b", 0.1922, 0.8078, 0.8983]], "relaxed_in": "r²SCAN", "starting_structure": "a calculated one from the Alexandria database"}, "values": {"electronic_permittivity": 3.08, "refractive_index": 1.76, "principal_refractive_indices": [1.706, 1.781, 1.781], "birefringence": 0.074, "reflectance_below_the_gap": 0.075, "electronic_polarisability_Å3_per_formula_unit": 8.51, "electronic_permittivity_tensor": [[3.17, 0, 0], [0, 3.17, 0], [0, 0, 2.91]], "born_charges_e": [{"site": "Y", "mean": 3.75, "tensor": [[3.9, 0, 0], [0, 3.9, 0], [0, 0, 3.45]]}, {"site": "As", "mean": 2.29, "tensor": [[2.54, 0, 0], [0, 2.54, 0], [0, 0, 1.79]]}, {"site": "O", "mean": -2.01, "tensor": [[-2.71, 0.97, -0.14], [0.97, -1.59, 0.08], [0.18, -0.1, -1.75]]}]}, "ground_state": {"method": "r²SCAN", "program": "dft", "energy_above_hull_meV_per_atom": 77, "magnetic_order": "none"}, "run_times": {"this_property": ["HSE06 single point (5 atoms, 32 k-points): 7 s on 16 vCPUs (AMD EPYC).", "HSE06 DFPT permittivity and Born charges with their ground state (5 atoms, 32 k-points, further k-points of its own for the field's response): 12 s on 16 vCPUs (AMD EPYC).", "Together these used 5.1 vCPU-minutes."]}}